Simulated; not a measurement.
{"material": "amorphous Hf₀.₉La₀.₁O₁.₉₅ on GaAs", "family": "amorphous insulators on silicon, germanium and other cubic channels", "design": {"channel": "GaAs", "host": "Hf", "guest": "La", "share": 0.1, "nitrogen": 0}, "what": "one cell of amorphous Hf₀.₉La₀.₁O₁.₉₅", "formula": "Hf32La4O70", "method": "Quenched from the melt with the learned potential PET-MAD, which also gave the vibrations, and relaxed with its cell in r²SCAN (our DFT code). The gap with vibrations is from one snapshot, so its difference from the gap at rest is noisy. A gap is at Γ. It passes over one filled level for every 20 anions, and up to as many empty ones that are spread over fewer than ten atoms. The optical permittivity is from r²SCAN in VASP.", "check_against_measurements": {"summary": "This method failed its check, against internal photoemission from one group on 12 channels and photoemission from seven groups on silicon. Between channels, a change in the insulator's conduction edge over the channel's valence edge was 0.68 eV off (root mean square), where 0.5 was allowed and predicting no change gives 0.70. A change of insulator was 0.69 eV off for electrons, against 0.64, and 0.87 for holes, against 0.92. Without silica, both were about twice as far off as predicting no change. Against internal photoemission, the conduction edges of insulators other than silica lay 0.5 eV too low on silicon, on average, and 0.5 eV too high on germanium. Barriers for holes were 0.7 eV too high on average, and Al₂O₃'s and HfO₂'s on silicon 0.9 to 2.3 eV too high. Nine of the alloy channels weren't compared, SiGe among them. The channel's gap, which the barrier for electrons subtracts, is unchecked, as are the density, the permittivity and the bonds.", "properties": {}}, "caveats": ["By our own rule, a cell is partly crystallised if its cations' strongest Bragg peak is over half a perfect crystal's. Glassy ones have 0.15 to 0.4 of it, and some lie between.", "The hybrid's gaps of these glasses can miss those of real films by about 2 eV either way. Silica's is 9.9 eV against a measured 8.9 (Afanas'ev and Stesmans, 2000)."], "quench_ps": 13.8, "partly_crystallised": false, "density_g_cm3": 8.767, "optical_permittivity_zz": 4.147, "gap_ev": {"r2scan": 4.415, "hse06": 5.508, "dielectric_dependent_pbe0": 6.188, "dielectric_dependent_pbe0_with_vibrations": 5.973}, "cations": {"Hf": {"anions_around": 6.562, "median_bond_angstrom": 2.102}, "La": {"anions_around": 7.75, "median_bond_angstrom": 2.48}}, "largest_force_left_ev_angstrom": 0.039, "structure_from_learned_potential": {"lattice_angstrom": [[11.188, 0.0, 0.0], [0.0, 11.188, 0.0], [0.0, 0.0, 11.188]], "sites_fractional": [["O", 0.4635, 0.0075, 0.8959], ["La", 0.5843, 0.8872, 0.0959], ["O", 0.1423, 0.5525, 0.3804], ["O", 0.0381, 0.3747, 0.5643], ["Hf", 0.3337, 0.5795, 0.3108], ["Hf", 0.9152, 0.8908, 0.3517], ["Hf", 0.7998, 0.3626, 0.2128], ["Hf", 0.7044, 0.0883, 0.4259], ["Hf", 0.1354, 0.5291, 0.5751], ["Hf", 0.8634, 0.4254, 0.5232], ["O", 0.524, 0.6864, 0.9744], ["O", 0.2321, 0.262, 0.7266], ["O", 0.3809, 0.4954, 0.9851], ["O", 0.7695, 0.7219, 0.6935], ["O", 0.1354, 0.0187, 0.2554], ["O", 0.3666, 0.8881, 0.5743], ["O", 0.7377, 0.7413, 0.1447], ["Hf", 0.953, 0.7351, 0.6761], ["O", 0.1839, 0.2364, 0.1602], ["O", 0.0147, 0.5002, 0.1517], ["O", 0.528, 0.6038, 0.7238], ["O", 0.1865, 0.3727, 0.9538], ["O", 0.582, 0.8559, 0.7306], ["Hf", 0.1563, 0.231, 0.5639], ["O", 0.0345, 0.9124, 0.7216], ["O", 0.9819, 0.7267, 0.8534], ["O", 0.8783, 0.9347, 0.182], ["O", 0.3415, 0.9738, 0.3345], ["O", 0.707, 0.2251, 0.2791], ["O", 0.129, 0.2446, 0.3825], ["O", 0.1412, 0.1244, 0.9262], ["O", 0.2703, 0.3991, 0.542], ["Hf", 0.5764, 0.4954, 0.0468], ["Hf", 0.084, 0.3662, 0.255], ["Hf", 0.1956, 0.8937, 0.6153], ["O", 0.1786, 0.5185, 0.7455], ["O", 0.7265, 0.5329, 0.455], ["O", 0.5741, 0.2068, 0.4843], ["O", 0.22, 0.6773, 0.1785], ["Hf", 0.942, 0.0402, 0.6038], ["O", 0.3827, 0.8418, 0.1102], ["Hf", 0.0364, 0.6471, 0.2562], ["O", 0.1893, 0.9335, 0.0445], ["O", 0.8998, 0.0599, 0.422], ["O", 0.4062, 0.2639, 0.3021], ["O", 0.5062, 0.3379, 0.11], ["O", 0.0121, 0.1795, 0.6895], ["Hf", 0.6974, 0.6689, 0.3034], ["Hf", 0.2623, 0.1378, 0.3078], ["O", 0.7241, 0.2231, 0.8145], ["La", 0.0711, 0.5551, 0.9496], ["Hf", 0.8658, 0.8165, 0.039], ["Hf", 0.7711, 0.3948, 0.865], ["O", 0.6834, 0.5136, 0.2075], ["O", 0.9481, 0.2725, 0.1694], ["Hf", 0.236, 0.8631, 0.2335], ["Hf", 0.4754, 0.875, 0.4056], ["O", 0.451, 0.5844, 0.1774], ["Hf", 0.7028, 0.8563, 0.5822], ["O", 0.7361, 0.8977, 0.401], ["O", 0.2536, 0.4411, 0.2138], ["Hf", 0.559, 0.1914, 0.9024], ["La", 0.3662, 0.4265, 0.7822], ["O", 0.5691, 0.378, 0.8855], ["O", 0.3722, 0.111, 0.135], ["O", 0.8778, 0.7034, 0.3318], ["Hf", 0.543, 0.1796, 0.2033], ["Hf", 0.4602, 0.9767, 0.7069], ["O", 0.5235, 0.1476, 0.7233], ["O", 0.7955, 0.2552, 0.5235], ["Hf", 0.4225, 0.315, 0.475], ["O", 0.9536, 0.5751, 0.5964], ["O", 0.0825, 0.8113, 0.3289], ["Hf", 0.3527, 0.678, 0.0409], ["Hf", 0.3202, 0.3379, 0.0792], ["O", 0.5721, 0.0289, 0.2998], ["Hf", 0.0945, 0.2667, 0.8354], ["Hf", 0.5826, 0.5524, 0.5628], ["Hf", 0.1111, 0.8644, 0.8918], ["O", 0.6135, 0.1114, 0.0531], ["O", 0.2188, 0.7156, 0.9248], ["O", 0.7433, 0.3651, 0.0424], ["O", 0.9509, 0.3824, 0.8656], ["Hf", 0.3099, 0.0568, 0.9739], ["O", 0.7405, 0.4258, 0.6759], ["O", 0.9154, 0.4182, 0.3486], ["Hf", 0.6588, 0.2564, 0.6428], ["O", 0.1205, 0.0358, 0.5365], ["O", 0.5182, 0.38, 0.6206], ["O", 0.56, 0.7824, 0.2784], ["O", 0.2637, 0.9401, 0.7822], ["Hf", 0.6402, 0.705, 0.8327], ["O", 0.5934, 0.7282, 0.4988], ["O", 0.7591, 0.0409, 0.6138], ["O", 0.7222, 0.8348, 0.9308], ["O", 0.8999, 0.8566, 0.5496], ["O", 0.457, 0.5074, 0.4324], ["O", 0.3779, 0.2284, 0.929], ["O", 0.3167, 0.1696, 0.4942], ["La", 0.0156, 0.0876, 0.1051], ["O", 0.0046, 0.7202, 0.09], ["O", 0.1314, 0.7261, 0.6035], ["O", 0.5647, 0.9761, 0.5336], ["O", 0.7179, 0.5623, 0.9172], ["O", 0.3347, 0.7517, 0.3654], ["O", 0.9639, 0.9449, 0.9581]]}, "structure_after_r2scan": {"lattice_angstrom": [[11.152, 0.071, 0.011], [0.071, 11.179, -0.013], [0.011, -0.013, 11.223]], "sites_fractional": [["O", 0.4622, 0.0065, 0.8953], ["La", 0.5827, 0.8876, 0.0985], ["O", 0.1436, 0.5541, 0.3813], ["O", 0.0383, 0.3751, 0.5651], ["Hf", 0.334, 0.5785, 0.3107], ["Hf", 0.9137, 0.8895, 0.3519], ["Hf", 0.7997, 0.3624, 0.2126], ["Hf", 0.7029, 0.0877, 0.423], ["Hf", 0.1346, 0.5296, 0.5742], ["Hf", 0.8641, 0.4254, 0.523], ["O", 0.5235, 0.6863, 0.975], ["O", 0.2324, 0.261, 0.7257], ["O", 0.3796, 0.4965, 0.984], ["O", 0.7693, 0.7236, 0.6951], ["O", 0.1382, 0.0207, 0.2558], ["O", 0.3657, 0.8851, 0.5751], ["O", 0.7392, 0.7426, 0.1467], ["Hf", 0.9519, 0.736, 0.6758], ["O", 0.1871, 0.2358, 0.1584], ["O", 0.0159, 0.5006, 0.1525], ["O", 0.5277, 0.6049, 0.7241], ["O", 0.1863, 0.3736, 0.9508], ["O", 0.5805, 0.857, 0.7315], ["Hf", 0.1564, 0.2302, 0.5638], ["O", 0.0325, 0.9131, 0.7205], ["O", 0.9808, 0.7284, 0.853], ["O", 0.8776, 0.9355, 0.1828], ["O", 0.3435, 0.9729, 0.3347], ["O", 0.7066, 0.2267, 0.2788], ["O", 0.1318, 0.2467, 0.3826], ["O", 0.1408, 0.1241, 0.926], ["O", 0.2708, 0.3994, 0.5432], ["Hf", 0.5772, 0.4951, 0.047], ["Hf", 0.084, 0.3642, 0.2537], ["Hf", 0.1946, 0.8922, 0.6149], ["O", 0.1785, 0.5209, 0.7443], ["O", 0.7266, 0.5338, 0.455], ["O", 0.5759, 0.2067, 0.4854], ["O", 0.2207, 0.6773, 0.1792], ["Hf", 0.9401, 0.0414, 0.6034], ["O", 0.3807, 0.8419, 0.1098], ["Hf", 0.0385, 0.6477, 0.2556], ["O", 0.1875, 0.9345, 0.0444], ["O", 0.898, 0.0586, 0.4215], ["O", 0.4086, 0.2629, 0.3036], ["O", 0.5058, 0.3383, 0.1092], ["O", 0.0121, 0.1793, 0.6894], ["Hf", 0.6984, 0.6688, 0.3034], ["Hf", 0.2657, 0.1376, 0.3081], ["O", 0.7259, 0.2225, 0.8154], ["La", 0.0688, 0.5556, 0.9485], ["Hf", 0.8658, 0.8178, 0.039], ["Hf", 0.7708, 0.3945, 0.864], ["O", 0.6844, 0.5146, 0.207], ["O", 0.9489, 0.2731, 0.1665], ["Hf", 0.237, 0.8643, 0.2343], ["Hf", 0.4742, 0.8717, 0.4087], ["O", 0.4509, 0.5835, 0.1771], ["Hf", 0.7011, 0.8573, 0.583], ["O", 0.7341, 0.8954, 0.402], ["O", 0.2536, 0.4411, 0.2137], ["Hf", 0.5599, 0.1905, 0.9014], ["La", 0.3653, 0.4273, 0.7806], ["O", 0.5696, 0.3773, 0.8859], ["O", 0.3765, 0.1058, 0.1373], ["O", 0.8791, 0.7022, 0.3323], ["Hf", 0.5444, 0.1802, 0.2014], ["Hf", 0.4579, 0.9776, 0.7064], ["O", 0.5247, 0.1467, 0.724], ["O", 0.7983, 0.2555, 0.5233], ["Hf", 0.4233, 0.3146, 0.4761], ["O", 0.9523, 0.5762, 0.596], ["O", 0.082, 0.8127, 0.3271], ["Hf", 0.3522, 0.6782, 0.0412], ["Hf", 0.3193, 0.3416, 0.0766], ["O", 0.5744, 0.0298, 0.2982], ["Hf", 0.095, 0.2656, 0.8348], ["Hf", 0.5826, 0.5513, 0.5641], ["Hf", 0.1114, 0.8656, 0.8912], ["O", 0.6155, 0.1107, 0.0515], ["O", 0.218, 0.7157, 0.9262], ["O", 0.7432, 0.3668, 0.042], ["O", 0.9508, 0.3842, 0.8644], ["Hf", 0.311, 0.0568, 0.9774], ["O", 0.7402, 0.4253, 0.6754], ["O", 0.9151, 0.4159, 0.3481], ["Hf", 0.6623, 0.2533, 0.643], ["O", 0.1198, 0.0357, 0.5359], ["O", 0.5191, 0.3791, 0.6212], ["O", 0.5585, 0.7802, 0.2798], ["O", 0.2616, 0.938, 0.7806], ["Hf", 0.639, 0.7062, 0.8335], ["O", 0.5921, 0.7286, 0.5022], ["O", 0.7562, 0.0442, 0.6132], ["O", 0.7201, 0.835, 0.9328], ["O", 0.8985, 0.8577, 0.5501], ["O", 0.4567, 0.5071, 0.4335], ["O", 0.3782, 0.2274, 0.9319], ["O", 0.3186, 0.1688, 0.495], ["La", 0.0165, 0.0859, 0.105], ["O", 0.0044, 0.7201, 0.0893], ["O", 0.131, 0.7256, 0.602], ["O", 0.5617, 0.976, 0.5341], ["O", 0.7184, 0.5626, 0.9156], ["O", 0.3339, 0.7506, 0.3659], ["O", 0.9626, 0.946, 0.9576]]}, "run_times": ["r²SCAN and HSE06 on the channel's crystal in our DFT code (8 atoms): 46 s on 16 vCPUs (Intel Xeon).", "melt, quench and vibrations of the glass with PET-MAD, 6 runs (106 atoms): 1,339 to 1,938 s each on 4 vCPUs (AMD EPYC).", "r²SCAN relaxation of the glass in our DFT code, 6 runs (106 atoms): 173 to 441 s each on 16 vCPUs (AMD EPYC, Intel Xeon).", "levels of the glass in our DFT code, once with HSE06 and twice with dielectric-dependent PBE0, 6 runs (106 atoms): 516 to 2,639 s each on 16 vCPUs (AMD EPYC, Intel Xeon).", "melt and quench of the insulator on the channel with PET-MAD, 10 runs (224 atoms): 978 to 1,154 s each on 16 vCPUs (AMD EPYC, Intel Xeon).", "r²SCAN relaxation of the stack in our DFT code, 10 runs (224 atoms): 276 to 639 s each on 16 vCPUs (AMD EPYC, Intel Xeon)."]}